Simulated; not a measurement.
{"formula": "V2O5", "space_group": "Pmmn", "property": "point defect", "of": {"defect": "interstitial V"}, "method": {"name": "r²SCAN+rVV10 supercell at one k-point, searched from several starting structures in PBEsol, relaxed in VASP, given its energies by single points in our DFT code, corrected for its size, and set against HSE06's band edges, with VASP's changes of energy in a larger supercell of 224 atoms", "program": "VASP 6.6.1 for the supercells' structures, with our DFT code for their energies, our DFT code for the band edges and the permittivity, and pydefect 0.10.1 for the correction", "known_error": "This sort of defect wasn't checked systematically, but donors' levels deeper than 0.1 eV were 0.4 eV from measured ones on average, and anion vacancies' 0.6 eV; formation energies were 0.5 eV off for Schottky and Frenkel pairs, nearly all in halides, and a like calculation of neutral oxygen vacancies was 0.8 eV off; those tests had no larger supercell. All those tests but the oxygen vacancies' had VASP's energies for the supercells, and not our DFT code's. The cells weren't relaxed again in our DFT code, which would usually change the energies only slightly. A capture's relaxation and emission peak are more sensitive to that."}, "notes": ["Charges from +5 to +1 were calculated, in a supercell of 112 atoms whose images lie 11.0 Å apart. There, at one mean-value k-point, away from Γ, VASP relaxed 29 defect structures with PBEsol, and then, with r²SCAN+rVV10, the best at each charge that the defect held. A relaxation stops, often at its first step in the second functional, once it is predicted to gain under 4 meV more in the first or 8 meV in the second, and that gain is counted. One that runs out of steps may have up to 50 meV left. The size correction (after Kumagai and Oba) uses a static permittivity of 5 to 27 by axis.", "The remaining notes are on the crystal's structure and ground state.", "A real form can lie above another if it is made at high pressure or temperature. DFT can also misrank two forms, as r²SCAN puts rutile above anatase, and hcp Co above bcc.", "In our tests on thirteen oxides of pentavalent V, the gap in r²SCAN was from 13% narrower than the measured one to 30% wider, and more often wider."], "caution": "Some of these results are doubtful; see the notes after them.", "values": {"host_band_gap_eV": 3.26, "stable_charges": null, "transition_levels": [{"charges": "+5/+3", "above_valence_band_eV": 1.57, "below_conduction_band_eV": 1.69}, {"charges": "+3/+2", "above_valence_band_eV": null, "below_conduction_band_eV": null}, {"charges": "+2/+1", "above_valence_band_eV": null, "below_conduction_band_eV": null}], "formation_energy_with_fermi_level_at_valence_band_top_eV": {"+5": -8.19, "+4": -6.39, "+3": -5.05, "+2": null, "+1": null}, "formation_energy_with_fermi_level_in_mid_gap_eV": -0.16, "growth_for_these_energies": {"favours_the_defect": "most", "chemical_potentials_from_elements_at_0_K_eV": {"V": -5.98}, "in_equilibrium_with": ["solid V₃O₇ from the Materials Project"]}, "unpaired_electrons": {"+5": 0, "+3": 2, "+2": 3}}, "structure": {"origin_choice": 2, "cell": {"a": 3.535, "b": 11.564, "c": 4.222}, "sites": [["V", "4e", 0.25, 0.1018, 0.1118], ["O", "2a", 0.25, 0.25, 1.0064], ["O", "4e", 0.25, 0.1032, 0.4852], ["O", "4e", 0.25, 0.5687, 0.9962]], "relaxed_in": "r²SCAN+rVV10", "starting_structure": "a calculated one from the Materials Project"}, "ground_state": {"method": "r²SCAN+rVV10", "program": "our DFT code", "energy_above_hull_meV_per_atom": 13, "magnetic_order": "none"}, "notes_on_the_results": {"notes": ["Aligned by the mean electrostatic potential, HSE06's valence-band top lies 0.66 eV below r²SCAN+rVV10's, and its conduction-band bottom 0.59 eV above r²SCAN+rVV10's, whose gap is 2.01 eV with the supercell's settings. Unless it is said below, a deep level stays put while those edges move, so its depth changes by that edge's shift.", "The formation energies and levels are from single points in our DFT code with r²SCAN+rVV10, at the same k-point, on the structures that VASP relaxed: the perfect cell's and the defect's at charges of +5, +4, +3, +2 and +1. The elements' energies are our DFT code's too, as the chemical potentials are. The structures, the spins, the orbitals that decide which states count, the band masses, the changes in the larger supercell and the relaxation that follows a capture are VASP's. So are r²SCAN's own gap and band edges above, and the energy by which the perfect crystal traps a carrier, which therefore compares only roughly with the energies here.", "With r²SCAN+rVV10, VASP also relaxed the states that are stable or nearly so in a larger supercell, of 224 atoms whose images lie 14.3 Å apart, and corrected them likewise. That changed their energies by +0.64 eV at +5, +0.17 eV at +4, +0.13 eV at +3 and +0.01 eV at +2. The results include those changes, while the structures, the relaxation that follows a capture and any other state's energy are the first cell's. Counting from the valence-band top, the first cell alone gave (+5/+3) at 1.83 eV; (+3/+2) at 2.82 eV; (+2/+1) not settled; (+1/0) not settled. Not all of that is settled. A still larger cell might move (+5/+3), (+3/+2) and the formation energy by up to as much again, either way.", "The level (+5/+3) takes more than one electron at once (negative U), and there the charge +4 lies 0.23 eV higher. The level (+2/+1) isn't given: a further electron may well be held like the one before it, but this method can't show how deeply. It isn't known whether the defect can turn negative. At a charge of +2 the electron has a wide orbital made of the band's own states, so that electron's energy is counted from the conduction-band bottom, and moves with it from r²SCAN to HSE06.", "At a charge of +3, with two unpaired electrons and 73% of the atoms' spin on one V, it has 7 O at 2.00 to 2.23 Å, and 4 O atoms have moved 0.6 to 0.8 Å off their sites. At a charge of +2, with three unpaired electrons and 42% of the atoms' spin on one V, it has 7 O at 1.99 to 2.24 Å, and 4 O atoms have moved 0.6 to 0.7 Å towards it. At a charge of +5, it has 4 O at 1.63 to 1.89 Å, and one V atom has moved 0.8 Å away from it.", "From its element at 0 K, whatever else that would form, it costs 5.98 eV less.", "No figures are given for its capture of a hole at a charge of +4, since the larger supercell changed the energies of the two charges very unequally, but the atoms' relaxation between them was calculated only in the smaller one.", "Where V has a partly filled d or f shell, its levels are less sure, since r²SCAN misplaces such a shell. At a charge of +1 a state with two unpaired electrons lay lowest in PBEsol, but had some of its charge in a band. So the one that was kept, with no unpaired electrons, may be an excited state, and that charge more stable than it seems. At a charge of +5 the correction for the cell's size is 2.2 eV. It takes the charge as a point, and hasn't been tested here at so high a charge, so what rests on that state is less sure than usual.", "This method gives each carrier all of its band edge's move from r²SCAN to HSE06, or none of it, though a carrier may really take a part. Carriers in a wide orbital are given all of it, which raises the calculated state by 0.6 eV at a charge of +2, and may be too much. So the energy at a charge of +2 turns on that, and isn't settled. That leaves the list of stable charges and the levels (+3/+2), (+2/+1) and (+1/0) unsettled.", "These further numbers aren't settled. By r²SCAN+rVV10's own states, at +5, +4, +3, +2 and +1, (+2/+1) lies 1.18 eV inside the conduction band. A carrier in a wide orbital is counted from its band edge there, and moves with it from r²SCAN to HSE06. The energy of so spread an electron depends on the cell. At its one k-point, the perfect crystal's lowest empty level lies 0.06 eV above the conduction-band bottom.", "Whether a charge more negative than +1 is stable isn't known, since that turns on an energy that this method can't give.", "These numbers aren't settled, and are only for information. The charges that came out stable are +5, +3, +2, +1 and 0. With the Fermi level at the valence-band top, the formation energy came out at −2.35 eV at a charge of +2, 0.66 eV or less at +1 and 3.77 eV or less at 0. A bound isn't a run's energy, but that of the next charge with a weakly bound carrier added. Counted from the valence-band top, the runs put the level (+3/+2) at 2.70 eV.", "O₂ is taken as no richer than at 1000 K and 1 bar, and all else is at 0 K. With the Fermi level less than 1.68 eV above the valence-band top its energy is below zero, so it would form until it had pushed the Fermi level back.", "The size correction reaches 2.2 eV in the first supercell, so the energy at a charge of +5 and +4 is less sure. Only its likeliest places were calculated, so a lower one may have been missed. Only the nearest neighbours are listed, so longer bonds may be left out. In such a compound of V, HSE06's gap may be too wide as well as too narrow, and the levels' depths err with it. The edges' error also passes into the formation energies of charged states, and of those with a shallow or localised carrier.", "The remaining notes are on the crystal's structure and ground state.", "The crystal's relaxation moved far from the starting structure.", "The crystal lies 13 meV per atom above another structure of this formula, one from our own calculations in space group P4/n."]}, "run_times": {"this_property": ["Our DFT code, r²SCAN single point, 2 runs (14 atoms): 8 s (48 k-points) and 14 s (224 k-points) on 4 vCPUs (AMD EPYC).", "Our DFT code, r²SCAN single point with band energies (14 atoms, 48 k-points, bands at 97 k-points): 6 s on 16 vCPUs (AMD EPYC).", "Our DFT code, r²SCAN single point with band energies, 3 runs (14 atoms): from 8 s (48 k-points, bands at 8 k-points) to 13 s (120 k-points, bands at 4 k-points) on 4 vCPUs (AMD EPYC), summing to 31 s.", "Our DFT code, HSE06 single point with band energies (14 atoms, 64 k-points, bands at 3 k-points): 50 s on 16 vCPUs (AMD EPYC).", "Our DFT code, r²SCAN DFPT Γ-point phonons, permittivity and Born charges with their ground state (14 atoms, 100 k-points, further k-points of its own for the field's response): 26 s on 16 vCPUs (AMD EPYC).", "pydefect, finite-size charge corrections, 43 runs: 2 to 6 s each on 4 vCPUs, summing to 2.5 min.", "Our DFT code, r²SCAN+rVV10 single point, 6 runs (1 k-point): from 68 s to 5.2 min (both of those: 113 atoms, charged cell) on 4 vCPUs (Intel Xeon), summing to 15 min.", "Our DFT code, r²SCAN+rVV10 single point with band energies (14 atoms, 120 k-points, bands at 4 k-points): 16 s on 4 vCPUs (Intel Xeon).", "Its runs, timed or not, include those on the perfect crystal, and any on an element, but not those behind its hull of competing phases."]}}